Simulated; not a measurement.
{"fragment": "NH3", "formula": "H3N", "covered_by": "Cl*, 8 in the cell, or 7.8 a nm²", "face": "Ir(111)", "about": "Part of a network of reactions for the thermal atomic layer deposition of Ir on itself. The slab was cut from the crystal at rev-vdW-DF2's lattice (a = 3.859 Å), and is 11.1 Å thick, with its lowest 67% of atoms held. In rev-vdW-DF2's tests of this slab with Cl, CO and an adatom, a finer k-mesh than the energies' moved an energy of adsorption by up to 0.02 eV (1.0%), a wider cell (where the site was the same) by 0.05 eV (2.3%), and more held layers by 0.06 eV (2.9%), where the percentages are of those energies' mean size.", "method": "Plane-wave PAW DFT in our DFT code. rev-vdW-DF2 made the structures and vibrations, from starts that learned potentials proposed, and r²SCAN+rVV10, optB88-vdW and RPBE are single points on those structures. optB88-vdW is close kin to rev-vdW-DF2, so their agreement shows little. RPBE has no dispersion, so it binds large fragments too weakly, to the slab and to each other. A star marks what is adsorbed. Energies are electronic, with no zero-point energy unless they say so. PET-MAD ran with D3 dispersion. The slab is Ir96, with its lowest 64 atoms held, in a cell of 1.03 nm² by 27.5 Å, with a dipole correction. Its k-mesh is 2×2 shifted for structures and 3×3 shifted for energies, which are extrapolated from a Gaussian smearing of 0.2 eV. Each energy had a search for lower electronic states. rev-vdW-DF2's also tested for a magnet, and the other methods have spin only where it found one. In a bond or a structure the slab's atoms are marked (s) and the layer's (l), and z is from the slab's highest atom under the layer alone. Atoms count as bonded within 1.22 times the sum of their covalent radii plus 0.1 Å, and hollows of different stacking aren't told apart. Wavenumbers are with the slab held still, so by the reduced mass the stretch of a bond to one of its atoms is too low, by up to about half where that atom is much the lighter. The layer is held still too, so the stretch of a heavy atom's bond to one of its light atoms can be several times too low. The layer's copies are spectators, and whatever the equation names is added to them. Every structure has that same count, which stay whole on the slab but are arranged anew, and its energy is taken against the layer alone, as its own search arranged it, which needn't be the lowest way. What is added can squeeze the spectators into the rest of a small cell, which can cost more than on a wide face at this coverage. Only a metal atom that is added, bare or in a complex, may bond to spectators, and not if one of its ligands is their like. Any other bond to one counts as another species, and so as another step. Whether such a layer would form, or last at a process's temperature, isn't tested here.", "the_layer_alone_in_rev-vdW-DF2": {"copies_by_their_bonds": {"Cl to 1 Ir": 4, "Cl to 3 Ir": 4}}, "known_errors": ["Against 9 binding energies of H, O and small molecules on Ru, Rh and Ir, derived from measurements, the mean absolute error was 0.33 eV (29% of the mean size) in rev-vdW-DF2, 0.49 (43%) in r²SCAN+rVV10, 0.33 (29%) in optB88-vdW and 0.29 (25%) in RPBE. In rev-vdW-DF2, all of them were too strong. RPBE's error is mostly that of NH₃ and two alkanes, which it binds too weakly or not at all. In rev-vdW-DF2, 7 differences between them of over 0.2 eV (0.61 on average) were 25% off, and 100% had the right sign. So rev-vdW-DF2 missed our pass mark (0.2 eV and 25%, with differences under 50% off and 85% right in sign). Trends between faces are barely tested. No measured case had a halogen, a precursor or a large ligand, or was on Mo or a compound.", "That check is of clean faces. Among spectators only two values were checked, water's binding among O on Ru and CO's barrier to burning among O on Rh (with 0.44 of a layer, against the measured 0.5), and the mean absolute error was 0.18 eV (20% of the mean size) in rev-vdW-DF2, 0.33 (37%) in r²SCAN+rVV10, 0.18 (21%) in optB88-vdW and 0.27 (30%) in RPBE. These are too few for a pass.", "A lower arrangement may exist. A fragment that is no step's reactant has seldom had such a start.", "Of 161 random states and tops on covered faces, a search twice as long from another seed found one lower by over 0.1 eV for 29 (18%), by 1.12 eV at most, and only a higher one for 25. It found one for 1 of the 2 that had none.", "In 14 random cases with no spin in the narrower cells, VASP's r²SCAN+rVV10 gave the saddles' heights over their two ends within 0.008 eV of this program's on average (1.0% of their mean size), and 0.04 eV at worst."], "search": "The learned potential PET-MAD relaxed 72 starts, and then 32 changes to the lowest. Another learned potential relaxed the lowest again. DFT relaxed 5 of the proposed structures.", "reaction": "NH3(g) → NH3*", "its_energy_eV": {"covered": {"rev-vdW-DF2": -1.58, "r²SCAN+rVV10": -1.78, "optB88-vdW": -1.6, "RPBE": -0.85, "range": "0.93 eV, 64% of their mean size (0.20 eV without RPBE)", "signs": "agree"}, "clean": {"rev-vdW-DF2": -1.3, "r²SCAN+rVV10": -1.48, "optB88-vdW": -1.28, "RPBE": -0.74}}, "rise_from_the_clean_face_eV": {"rev-vdW-DF2": -0.28, "r²SCAN+rVV10": -0.31, "optB88-vdW": -0.33, "RPBE": -0.11, "range": "0.22 eV, 85% of their mean size (0.05 eV without RPBE)", "signs": "agree"}, "in_rev-vdW-DF2": {"bonded": "N to 1 Ir", "bonded_on_the_clean_face": "N to 1 Ir", "bonds_to_the_slab_Å": {"N1–Ir(s)": [2.1]}, "own_bonds_Å": {"N1–H2": 1.04, "N1–H3": 1.04, "N1–H4": 1.04}, "bader_charge_e": 0.25, "bader_charges_e": {"N1": -1.03, "H2": 0.42, "H3": 0.42, "H4": 0.42}, "work_function_eV": {"the_layer_alone": 6.01, "with_it": 5.6}, "wavenumbers_cm-1": "261 264 265 453 856 859 1288 1567 1569 3127 3202 3204", "to_the_nearest_spectators_Å": ["H2–Cl(l) 2.13", "H4–Cl(l) 2.14", "H3–Cl(l) 2.14"], "structure_Å": "N1 0.00 0.00 2.13; H2 -0.48 0.85 2.48; H3 0.98 0.00 2.48; H4 -0.49 -0.84 2.48; Ir(s) 0.00 0.00 0.03; Cl(l) -1.56 2.68 2.34; Cl(l) -1.55 -2.69 2.34; Cl(l) 3.11 0.01 2.34"}, "run_times": ["a search for a fragment's layers with the learned potential PET-MAD (112 atoms): 2,053 s on 16 vCPUs (AMD EPYC).", "anneals by molecular dynamics, and relaxations with a learned potential, and not DFT (104 atoms): 101 s on one shared H100.", "relaxations with a learned potential, and not DFT, 2 runs (104 to 108 atoms): 1 s each on one shared H100.", "rev-vdW-DF2 relaxation of a slab in our DFT code, 10 runs (104 to 108 atoms): 65 to 187 s each on 16 vCPUs (AMD EPYC, Intel Xeon).", "rev-vdW-DF2 single point on a slab in our DFT code, with a search for lower electronic states, 3 runs (104 to 108 atoms): 75 to 1,718 s each on 16 vCPUs (AMD EPYC, Intel Xeon).", "a search for a fragment's poses with the learned potential PET-MAD (100 atoms): 77 s on 16 vCPUs (AMD EPYC).", "a search for a fragment's poses among spectators with the learned potential PET-MAD (108 atoms): 562 s on 16 vCPUs (Intel Xeon).", "r²SCAN+rVV10 single point on a slab in our DFT code, with a search for lower electronic states, 2 runs (104 to 108 atoms): 242 to 770 s each on 16 vCPUs (AMD EPYC, Intel Xeon).", "optB88-vdW single point on a slab in our DFT code, with a search for lower electronic states, 2 runs (104 to 108 atoms): 56 to 101 s each on 16 vCPUs (AMD EPYC).", "RPBE single point on a slab in our DFT code, with a search for lower electronic states, 2 runs (104 to 108 atoms): 60 to 72 s each on 16 vCPUs (AMD EPYC, Intel Xeon).", "rev-vdW-DF2 force constants of an adsorbate by finite differences in our DFT code (108 atoms): 531 s on 16 vCPUs (AMD EPYC)."]}